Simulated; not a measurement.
{"formula": "Zr6MnCu", "space_group": "I4/mmm", "property": "relaxed structure and formation energy", "method": {"name": "r²SCAN", "program": "dft", "known_error": "On magnetic metals in our tests, it missed measured formation enthalpies by 0.08 eV per atom and volumes by 2% on average. Its competing phases and elements may have used any of our builds. Put on one zero, their energies agreed within 0.13 meV per atom in nine of ten, but about one magnetic run in fifty ended in another state."}, "notes": ["A learned potential took the relaxation's first steps, and DFT finished it. No distortion of lower symmetry was looked for, except any that an order of spins or orbitals brings, so the crystal may be unstable against one.", "The hull is built from a list of measured and predicted phases of these elements, in the same method. Most of those were relaxed by a learned potential and then loosely by DFT, which in a few left the potential's cell as it was.", "In our tests the cohesive energies of 22 transition metals missed by 0.4 eV per atom on average, and a compound carries its elements' errors in proportion.", "The states at the Fermi level are averaged over about 0.1 eV.", "A label such as Zr1 counts that element's sites, in the structure's order.", "The formation energy is relative to ω-Zr (lower in r²SCAN than its usual form), antiferromagnetic δ-Mn (lower in r²SCAN than its usual form) and fcc Cu.", "Our list of phases has no other structure of this formula, so none was compared.", "r²SCAN can give a metal moments that are too large, or that the real one lacks, and can choose the wrong order."], "values": {"formation_energy_eV_per_atom": 0.009, "energy_above_hull_meV_per_atom": 89, "cohesive_energy_eV_per_atom": 5.15, "band_gap_eV": 0.0, "states_at_fermi_level_per_eV_per_atom": 0.83, "unenhanced_sommerfeld_coefficient_mJ_per_K2_per_mol_of_atoms": 1.95, "density_g_per_cm3": 6.74, "volume_Å3_per_atom": 20.49, "magnetic_order": "ferromagnetic", "kind_of_order_is_decided_in_this_method": true, "net_moment_μB_per_formula_unit": 2.25, "dimensions_of_bonding": 3, "is_polar": false, "nearest_neighbours_Å": {"Zr–Cu": 2.85, "Zr–Mn": 2.85, "Zr–Zr": 3.13}, "neighbours": {"Zr1": "12 Zr (4 at 3.13, 4 at 3.18 and 4 at 3.31 Å)", "Zr2": "2 Mn at 2.85 Å, 2 Cu at 2.85 Å and 9 Zr at 3.13 to 3.31 Å", "Mn": "8 Zr at 2.85 Å and 4 Cu at 3.31 Å", "Cu": "8 Zr at 2.85 Å and 4 Mn at 3.31 Å"}, "lowest_mixture_of_other_formulas": [{"formula": "Zr", "share_of_atoms": 0.438}, {"formula": "Zr2Cu", "space_group": "I4/mmm", "share_of_atoms": 0.375, "formation_energy_eV_per_atom": -0.128, "structure_is_from": "the Materials Project"}, {"formula": "ZrMn2", "space_group": "P6_3/mmc", "share_of_atoms": 0.188, "formation_energy_eV_per_atom": -0.171, "structure_is_from": "the Materials Project"}], "energy_above_that_mixture_meV_per_atom": 89}, "structure": {"cell": {"a": 4.685, "c": 14.938}, "sites": [["Zr", "4e", 0, 0, 0.2474], ["Zr", "8g", 0, 0.5, 0.1089], ["Mn", "2a", 0, 0, 0], ["Cu", "2b", 0, 0, 0.5]], "relaxed_in": "r²SCAN", "before_relaxation": {"source": "a calculated one from the Alexandria database", "space_group": "I4/mmm", "cell": {"a": 4.588, "c": 15.2}, "sites": [["Zr", "4e", 0, 0, 0.2486], ["Zr", "8g", 0, 0.5, 0.1061], ["Mn", "2a", 0, 0, 0], ["Cu", "2b", 0, 0, 0.5]]}}, "run_times": {"relaxation_and_ground_state": ["The learned potential PET-OMat, first guess at the structure, which DFT may not use (8 atoms): 14 s on 4 vCPUs (Intel Xeon).", "r²SCAN single point, 3 runs (8 atoms, spin-polarised): from 10 s (75 k-points) to 27 s (576 k-points) on 4 vCPUs (AMD EPYC), summing to 48 s.", "r²SCAN single point, 7 runs (spin-polarised): from 12 s (16 atoms, 144 k-points, light settings) to 47 s (32 atoms, 144 k-points) on 16 vCPUs (AMD EPYC), summing to 2.9 min.", "r²SCAN relaxation, 3 runs (spin-polarised): from 14 s (8 atoms, 243 k-points, 8 steps) to 31 s (16 atoms, 128 k-points, 5 steps) on 16 vCPUs (AMD EPYC), summing to 63 s.", "r²SCAN single point with band energies (8 atoms, 576 k-points, bands at 128 k-points, spin-polarised): 13 s on 16 vCPUs (AMD EPYC).", "Together these used 71 vCPU-minutes."]}}